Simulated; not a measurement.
{"material": "amorphous Sb₂₉Te₇₁", "family": "selector and phase-change alloys", "design": {"base": "Te", "second": "Sb", "second_percent": 29, "third": null, "third_percent": 0, "fourth": null, "fourth_percent": 0}, "nominal_atomic_percent": {"Sb": 29.0, "Te": 71.0}, "method": "One cell of this glass, which learned potentials quenched from the melt and DFT then relaxed. One cell's values scatter about the glass's. The melts were cooled under a load, which was chosen to bring six trial glasses near their measured densities. So fast a quench leaves more disorder than a real glass has, and the composition may really crystallise or unmix. VASP then calculated the cells in r²SCAN+rVV10 at one k-point, without spin. A cell counts as relaxed if no force is over 0.15 eV/Å. A learned potential proposes how the ions follow a strain or a field, and directions in which it slides are pinned. That can leave one cell's modulus a fifth too high. The moduli are Voigt's averages, an upper bound. Neighbours are counted within 0.4 Å of the sum of their covalent radii but not across four-membered rings, and their means are over the atoms. The mean bond length averages each kind of bond's median. The formation energy is from the elements' crystals and molecules, whose runs had their own cutoff and k-meshes, with no correction. The electrons' responses are plain r²SCAN's. The spectrum is of independent electrons on a finer mesh, with the empty bands raised by HSE06's shift. Tauc's line is fitted where α is 100,000 to 400,000 per cm. The index is at 1550 nm, from that spectrum alone. The index leaves out the defects' absorption, below the Tauc gap or under 0.25 eV in r²SCAN. A nearly gapless cell's index can be a fifth from the others'.", "check_against_measurements": {"summary": "Against measurements on chalcogenide films and glasses, this method's mean error, and its root-mean-square error in a change, were: density 3% low and 4% (32 cases, and 1 with no value); Young's modulus 14% low and 20% (32 cases); index 7% high and 11% (18 cases); dielectric constant κ 4% high and 24% (8 cases, and 2 with no value); Tauc gap 22% low and 29% (27 cases). Over amorphous materials of all sorts, they were 1% high and 2% for 50 bond lengths, and 1% high and 13% for 53 coordination numbers. Between like materials the Tauc gap did no better than predicting no change. There were too few cases to judge dielectric constant κ. No formation energy or thermal conductivity was compared.", "properties": {"density": {"bar": "met", "least_change_taken_as_resolved": "10%"}, "Young's modulus": {"bar": "missed, with an error in a change of 20%, against a bar of 13% and 44% for predicting no change", "least_change_taken_as_resolved": "22%"}, "refractive index": {"bar": "missed, with an error in a change of 11%, against a bar of 3.5% and 22% for predicting no change", "least_change_taken_as_resolved": "13%"}, "mean bond length": {"bar": "missed, with an error in a change of 2.7% among films, against a bar of 2% and 22% for predicting no change", "least_change_taken_as_resolved": "4%"}, "mean coordination number": {"bar": "missed, with an error in a change of 13% (15% among films), against a bar of 10% and 69% for predicting no change", "least_change_taken_as_resolved": "17%"}}, "failed": {"Tauc gap, between like materials": "an error in a change of 29%, against a bar of 9% and 24% for predicting no change"}}, "atoms_in_the_cell": {"Sb": 30, "Te": 73}, "density_g_per_cm3": 5.911, "youngs_modulus_gpa": 23.347, "mean_coordination": 2.699, "mean_bond_length_angstrom": 2.911, "formation_energy_ev_per_atom": 0.018, "refractive_index": 5.191, "tauc_gap_ev": 0.557, "bulk_modulus_gpa": 20.301, "shear_modulus_gpa": 8.922, "hse06_gap_between_levels_at_gamma_ev": 0.326, "failures": ["It gave no response to a field. Its gap in r²SCAN is under 0.25 eV, which is too narrow for a finite field."], "structure_from_the_learned_potential": {"cubic_cell_side_angstrom": 15.127, "positions_angstrom": {"Sb": [[0.539, 7.687, 2.375], [8.277, 6.737, 0.587], [3.008, 14.789, 5.829], [11.966, 2.27, 13.129], [4.965, 5.891, 4.994], [10.813, 6.597, 12.18], [9.262, 0.008, 6.788], [12.538, 12.064, 10.537], [1.013, 5.611, 5.695], [11.511, 10.716, 3.658], [3.683, 4.0, 12.839], [6.237, 1.605, 15.006], [6.923, 11.23, 11.667], [9.959, 9.168, 8.926], [13.133, 14.669, 7.151], [1.231, 9.574, 12.207], [0.826, 11.68, 4.52], [8.569, 14.17, 3.146], [4.752, 14.953, 11.013], [0.866, 0.228, 9.921], [6.004, 1.661, 3.883], [1.49, 6.454, 10.101], [13.766, 14.211, 2.273], [0.375, 3.244, 2.277], [10.106, 2.886, 9.594], [7.952, 3.713, 12.916], [13.878, 8.376, 7.872], [3.89, 8.235, 14.888], [3.762, 12.429, 14.522], [11.776, 11.268, 14.431]], "Te": [[14.173, 11.753, 12.986], [11.261, 3.97, 7.087], [4.604, 11.82, 10.07], [3.371, 2.08, 14.839], [14.204, 7.557, 4.795], [10.137, 11.932, 12.128], [2.479, 12.296, 11.892], [7.399, 14.862, 10.101], [11.289, 13.57, 4.03], [8.873, 7.466, 4.561], [2.927, 12.924, 2.975], [5.555, 2.642, 11.165], [14.72, 5.406, 8.283], [13.032, 1.769, 1.763], [11.702, 5.023, 3.184], [7.68, 9.803, 7.104], [13.107, 0.099, 11.489], [2.438, 5.58, 2.807], [14.729, 6.929, 12.75], [15.107, 14.519, 4.906], [13.188, 10.899, 6.386], [8.989, 13.907, 0.348], [6.623, 7.873, 2.932], [7.234, 8.415, 11.144], [9.158, 1.755, 1.108], [10.825, 7.633, 2.465], [14.407, 1.794, 8.217], [15.096, 12.895, 8.694], [3.433, 8.172, 5.872], [12.423, 3.986, 10.935], [3.667, 8.157, 12.077], [3.617, 4.025, 6.858], [12.732, 9.132, 10.43], [7.772, 3.667, 5.522], [11.733, 14.105, 15.018], [1.678, 10.173, 0.025], [11.273, 1.614, 5.57], [5.793, 3.753, 1.879], [5.853, 14.044, 5.916], [10.342, 4.863, 14.337], [10.855, 11.642, 7.728], [13.788, 10.773, 2.03], [7.809, 11.452, 3.546], [1.383, 5.955, 14.657], [2.783, 9.315, 3.392], [3.261, 0.867, 8.432], [9.435, 10.471, 1.501], [7.02, 6.102, 7.025], [6.037, 13.999, 13.398], [14.91, 14.675, 13.636], [1.448, 14.675, 1.329], [15.12, 2.475, 13.864], [14.743, 3.243, 4.958], [13.773, 5.301, 1.266], [7.548, 12.193, 8.839], [5.794, 10.458, 14.612], [3.278, 2.174, 4.307], [1.537, 9.126, 9.165], [7.373, 1.935, 7.72], [5.969, 5.903, 14.246], [8.56, 4.278, 2.37], [12.565, 8.069, 14.231], [5.658, 14.721, 1.812], [10.808, 15.016, 9.196], [11.144, 7.355, 7.165], [2.491, 11.892, 6.949], [8.484, 5.268, 10.548], [1.226, 3.172, 11.457], [5.704, 8.377, 8.489], [9.073, 8.621, 13.439], [9.396, 1.288, 12.293], [4.018, 5.576, 9.24], [4.874, 11.477, 5.372]]}}, "structure_relaxed_by_dft": {"cubic_cell_side_angstrom": 15.387, "positions_angstrom": {"Sb": [[0.765, 7.874, 2.56], [8.44, 6.574, 0.455], [3.056, 15.117, 6.003], [12.154, 2.039, 13.118], [4.97, 5.893, 5.194], [10.843, 6.774, 12.516], [9.49, 0.192, 6.854], [12.891, 12.089, 10.934], [0.977, 5.644, 5.764], [11.647, 11.024, 3.724], [3.326, 4.032, 13.185], [6.196, 1.728, 0.012], [7.207, 11.388, 11.727], [10.375, 9.43, 9.059], [13.567, 14.957, 7.201], [1.419, 9.749, 12.46], [0.875, 11.972, 4.662], [8.639, 14.33, 3.207], [5.105, 15.386, 11.365], [0.978, 0.199, 10.093], [6.033, 1.743, 4.005], [1.488, 6.578, 10.249], [13.934, 14.42, 2.346], [0.275, 3.301, 2.353], [10.309, 2.994, 9.688], [7.819, 3.814, 12.993], [14.127, 8.474, 7.895], [4.055, 8.567, 15.209], [3.831, 12.743, 14.684], [12.123, 11.271, 14.948]], "Te": [[14.494, 11.785, 13.387], [11.441, 4.076, 7.253], [4.921, 12.244, 10.218], [3.267, 2.007, 15.102], [14.462, 7.662, 4.824], [10.495, 11.692, 12.414], [2.685, 12.52, 12.005], [7.803, 15.308, 10.398], [11.368, 13.839, 4.149], [8.903, 7.705, 4.294], [2.995, 13.127, 3.074], [5.404, 2.897, 11.402], [14.874, 5.612, 8.441], [13.272, 1.769, 1.679], [11.766, 5.202, 2.976], [7.889, 10.171, 7.23], [13.339, 15.272, 11.59], [2.452, 5.63, 3.028], [15.0, 7.148, 13.02], [0.066, 14.857, 4.905], [13.391, 11.103, 6.321], [9.183, 14.129, 0.397], [6.729, 7.89, 2.578], [7.381, 8.58, 11.118], [9.22, 1.694, 1.148], [10.89, 7.823, 2.245], [14.888, 1.779, 8.299], [0.013, 13.162, 8.692], [3.363, 8.039, 6.247], [12.645, 3.908, 11.096], [3.792, 8.225, 12.415], [3.623, 4.035, 6.97], [12.977, 9.134, 10.543], [7.926, 3.823, 5.666], [11.939, 14.207, 15.295], [1.861, 10.355, 0.077], [11.465, 1.806, 5.606], [5.928, 3.865, 2.035], [5.924, 14.362, 5.973], [10.449, 4.782, 14.449], [11.236, 11.932, 7.885], [13.971, 11.07, 2.087], [8.018, 11.563, 3.625], [1.321, 6.057, 14.966], [2.928, 9.415, 3.864], [3.418, 0.736, 8.664], [9.579, 10.707, 1.462], [7.175, 6.221, 7.1], [6.225, 14.334, 13.792], [15.059, 14.757, 13.909], [1.237, 14.619, 1.219], [14.948, 2.336, 14.225], [14.824, 3.344, 5.007], [14.113, 5.457, 1.204], [7.867, 12.426, 9.03], [5.871, 10.804, 14.852], [3.292, 2.202, 4.427], [1.507, 9.289, 9.465], [7.547, 2.066, 7.858], [6.104, 5.851, 14.334], [8.796, 4.277, 2.461], [12.844, 8.126, 14.556], [5.687, 15.085, 1.953], [11.045, 0.026, 9.239], [11.396, 7.659, 7.153], [2.568, 12.16, 7.019], [8.619, 5.438, 10.763], [0.928, 3.167, 11.817], [5.965, 8.698, 8.6], [9.091, 8.677, 13.834], [9.278, 1.094, 12.565], [4.006, 5.85, 9.209], [4.885, 11.847, 5.229]]}}, "run_times": ["melt and quench on a learned NEP in LAMMPS, and an anneal on PET-MAD-S 1.6, 6 runs (97 to 103 atoms): 599 to 1,339 s each on 4 vCPUs (AMD EPYC, Intel Xeon).", "r²SCAN+rVV10 relaxation in VASP, 6 runs (97 to 103 atoms): 1,219 to 2,333 s each on 16 vCPUs (AMD EPYC, Intel Xeon).", "a step, with no result, 4 runs: 64 to 6,261 s each on 16 vCPUs (AMD EPYC, Intel Xeon).", "r²SCAN+rVV10 elastic constants in VASP, 6 runs (97 to 103 atoms): 1,023 to 2,015 s each on 16 vCPUs (AMD EPYC, Intel Xeon).", "HSE06 levels in VASP, 4 runs (97 to 103 atoms): 208 to 339 s each on 16 vCPUs (AMD EPYC, Intel Xeon).", "r²SCAN optical spectrum in VASP, 4 runs (97 to 103 atoms): 397 to 529 s each on 16 vCPUs (AMD EPYC, Intel Xeon)."]}